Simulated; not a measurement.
{"formula": "GeH2I2", "space_group": "C2/m", "property": "Bader charges", "method": {"name": "r²SCAN+rVV10, with Bader's analysis of the density", "program": "our DFT code", "known_error": "In our tests on over 100 crystals, our DFT code's and VASP's mean charges of an element differed by 0.01 e in the median, and by about 0.3 e at most, in perchlorates, where our DFT code's match a calculation with all the electrons."}, "notes": ["A Bader charge is not an oxidation state: in a salt it's usually smaller, and in an alloy it also counts how the atoms share the space.", "Our own script averages the atoms' charges, and gives any maximum of the density on a bond between two like atoms of a non-metal or metalloid to those atoms.", "The values leave out spin–orbit coupling.", "The remaining notes are on the crystal's structure and ground state.", "The gap in r²SCAN+rVV10 is typically 20 to 30% too narrow, by our tests.", "With spin–orbit coupling a gap in r²SCAN+rVV10 is usually too narrow, so it needn't be nearer the real one than the gap without."], "values": {"mean_charges_e": {"Ge": 0.75, "H": -0.01, "I": -0.37}, "mean_basin_volumes_Å3": {"Ge": 19.1, "H": 9.9, "I": 45.1}}, "structure": {"cell": {"a": 7.305, "b": 4.223, "c": 9.049, "beta": 90.18}, "sites": [["Ge", "2a", 0, 0, 0], ["H", "4i", 0.0345, 0, 0.5304], ["I", "4i", 0.3329, 0, 0.8066]], "relaxed_in": "r²SCAN+rVV10", "starting_structure": "a calculated one from the Alexandria database"}, "ground_state": {"method": "r²SCAN+rVV10", "program": "our DFT code", "energy_above_hull_meV_per_atom": 19, "magnetic_order": "none"}, "notes_on_the_results": {"notes": ["The basins leave out 8% of the cell, where the density is under 0.001 electrons per bohr³."]}, "run_times": {"this_property": ["Our DFT code, r²SCAN+rVV10 single point with Bader charges (5 atoms, 288 k-points): 14 s on 4 vCPUs (Intel Xeon)."]}}